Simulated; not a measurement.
{"formula": "K2TcI2Cl4", "space_group": "C2/m", "property": "altermagnetism and spin splitting", "method": {"name": "r²SCAN+rVV10", "program": "dft", "known_error": "Its classing of a given order agreed with a second analysis for all 137 antiferromagnets in our tests, so it is as sure as the calculated order and structure."}, "notes": ["The values leave out spin–orbit coupling.", "The remaining notes are on the crystal's structure and ground state.", "Without a U, the gap in r²SCAN+rVV10 of a compound with moments on an open d shell can be several times too narrow.", "With spin–orbit coupling a gap in r²SCAN+rVV10 is usually too narrow, so it needn't be nearer the real one than the gap without.", "r²SCAN+rVV10 can choose the wrong magnetic order, or give one to a crystal that really has none."], "structure": {"cell": {"a": 12.446, "b": 7.162, "c": 7.478, "beta": 124.71}, "sites": [["K", "4i", 0.2526, 0, 0.7955], ["Tc", "2a", 0, 0, 0], ["I", "4i", 0.2609, 0, 0.3308], ["Cl", "8j", 0.0369, 0.233, 0.8164]], "relaxed_in": "r²SCAN+rVV10", "starting_structure": "a calculated one from the Alexandria database"}, "values": {"is_altermagnet": false, "largest_spin_moment_within_a_sphere_μB": 2.08}, "ground_state": {"method": "r²SCAN+rVV10", "program": "dft", "energy_above_hull_meV_per_atom": 18, "magnetic_order": "antiferromagnetic"}, "notes_on_the_results": {"notes": ["In the calculated order, spins are parallel out to 7.16 Å, and opposed in all of the Tc–Tc pairs at 7.18 Å and in all at 7.38 Å. The real crystal's pattern can be another.", "It isn't an altermagnet, since a translation takes one spin's atoms to the other's, which makes the two spins' bands the same at every k-point. None of the orders that were searched is one."]}}